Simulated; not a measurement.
{"subject": "A step of wet etching: the Si–O bond of Si(OH)₂F–OSi(OH)₃, attacked in water by F⁻, with 3 further water molecules", "context": "The cluster is a free molecule that stands for one site of SiO₂, with no lattice to hold it. The etchant is met in ammonium fluoride and buffered HF. Clusters and etchants are crossed systematically, so this needn't be a workable etch, and one step's rate isn't a film's etch rate.", "cluster_smiles": "O[Si](O)(O)[O:2][Si:1](O)(O)F", "etchant_smiles": "[F-:3]", "numbered_atoms": "1 is the centre, 2 leaves it, and 3 or an atom like it attacks. Protons on N, O, S and halogens are free to move, so the names are of the starting forms.", "total_charge": -1, "method": {"search": "A learned potential (OrbMol-v2), with a correction for the solvent that we fitted to DFT, searched at random for the complexes, intermediates and saddles, with protons passing directly or by way of the other molecules. It kept only paths on which the named etchant breaks the named bond, though a water may bind the centre too, and which leave the cluster's other bonds whole. So an attack by another of the molecules, on another bond or on a capping group may be faster. Most of that search ran on a quicker network that we taught to copy the potential, which then refined the lowest. All structures are closed shells, so no path by way of radicals, or of the solid's own electrons and holes, was searched.", "structures_and_vibrations": "B3LYP-D4 in PySCF, in a C-PCM continuum of water with SMD's radii (but at least 2 Å for metals), then converged the lowest candidates, followed each saddle downhill to both its ends by relaxations in short steps, and gave the vibrations, by differences of its forces. Its basis is def2-SVP on H to F, and def2-TZVP on heavier atoms without the main groups' f functions, with diffuse functions on N, chalcogens and halogens. Every structure, vibration and energy here is from DFT or beyond. ", "energies": "Final energies are single points by PySCF, in the def2-TZVPD basis with density fitting, in SMD's continuum of water at 25 °C, with SMD18's radii for Br and I and at least 2 Å for each metal. Elements past Kr have def2's scalar-relativistic core potentials, and there is no other relativity, no spin–orbit coupling and no counterpoise correction. The second continuum is C-PCM, with 1.2 times the van der Waals radii (1.32 Å for H, and at least 2.4 Å for metals) and no surface tensions. The values in a vacuum are on the same structures. There most ions with two or more negative charges don't bind their last electrons, which only the basis holds in. CCSD(T) is a composite estimate of its basis limit in a vacuum, with ωB97M-V's solvation energy added: Hartree–Fock in quadruple zeta, MP2's correlation extrapolated from triple and quadruple zeta (both by PySCF), and Psi4's DLPNO-CCSD(T) less its local MP2 in triple zeta, with its normal cut-offs, but for a tight one on pairs and looser ones on triples. The bases are jun-cc-pV(n+d)Z for H, B to F and Al to Cl, cc-pwCVnZ for the d block, and aug-cc-pwCVnZ less its highest diffuse shell for the heavier p block, with core potentials from Cu on. The d block's outer cores and the heavier p block's d shells are correlated, and other cores are frozen. On 14 small reactions of ours, the local approximation was 0.014 eV (0.6% of their mean size) from canonical CCSD(T) on average, and at most 0.04 eV (3%), and bound every complex a little too weakly.", "charges_and_bond_orders": "Charges, Wiberg's bond orders (both in intrinsic atomic orbitals) and frontier levels are ωB97M-V's in SMD. Atoms are numbered by their lines in that point's own structure, and angles are in degrees.", "free_energies": "A free energy adds to each method's energy the zero-point and thermal terms of a rigid rotor and harmonic oscillator, with Grimme's free-rotor entropy for soft modes, at 1 mol/L. Each state is the lowest arrangement that was found for it, with no symmetry number or entropy of conformers, so values are for one bond. Changes of conformer and of hydrogen bonds, the moves of protons away from an intermediate's centre or within the reactants' and products' complexes, and a metal's uptake of water are all taken to be fast.", "barriers_and_rates": "The barrier is the largest rise in free energy along the path, from the separate reactants, their complex, or any intermediate that is reached before that rise's top. B3LYP-D4, with estimated thermal terms, judges which minima off the path are so reached. But where such a minimum seemed deep enough to raise the barrier, and its way in lay within about 30 kJ/mol of that top, ωB97M-V at 25 °C settles it for all methods. Every method's barrier is along the path that is lowest by ωB97M-V, which needn't be its own lowest. Rates are Eyring's, with no tunnelling or recrossing. The continuum is that of pure water at 25 °C at every temperature, which is a rough stand-in for a hot or concentrated bath, and its own entropy is counted in the energy. Bringing molecules together costs a gas's entropy here, so a barrier from the separate reactants probably grows too fast with temperature, by roughly 15 kJ/mol in 100 K, and these rates give no reliable activation energy."}, "known_errors": "These calculations missed their check against measurements, in every method. On 31 measured rates of molecules in water, ωB97M-V's barriers are 13 kJ/mol (17%) off on average, which is over a hundredfold in rate. It orders 49 of 53 clearly different pairs of molecules' rates rightly, but its differences are about as far off as the measured ones are large. Against 19 etch rates of Si, Ge and their compounds, each taken as one site's barrier, it's 27 kJ/mol (30%) off, and orders only 16 of 21 clear pairs rightly, so it doesn't predict selectivities. Its 22 activation energies are 30 kJ/mol (51%) too low on average. No molecule tested an oxidation, fluoride's attack on Si, or any bond of Si or Ge but Si–O, and nothing tested HfO₂, ZrO₂, a low-k film or any III–V compound but AlN. For Si–O bonds, ωB97M-V's barriers are 13 kJ/mol (19%) too high on average for four methylsiloxanes with H₃O⁺ and OH⁻, but 30 (30%) too low against six etch rates of silica. In our own tests, three new searches in place of the one, with an earlier and less thorough way of following them up, moved 102 barriers by 4 kJ/mol (6%) on average, 13 of them by over 10, and by at most 26. Converging and vibrating the structures again in a triple-zeta basis on every atom moved 21 smaller cases' barriers by 1.2 kJ/mol (1.4%) on average, and by at most 4. The forces leave out the grid's response. Adding it, on a finer grid, moved 34 structures' free energies by 0.3 kJ/mol on average (0.4% of a typical barrier), and by at most 3.", "separate_reactants": {"about": "The zero of every level is the cluster alone at 1 mol/L, and the etchant together with its waters at 1 mol/L, each in the continuum.", "cluster": {"centre": "Si6", "centre's_charge": 2.04, "centre's_neighbours": [{"atoms": "Si6–O5", "group": "O(Si), which leaves", "length_ang": 1.609, "bond_order": 0.73, "charge": -1.03, "hydrogen_bonds_accepted": 0}, {"atoms": "Si6–O7", "group": "OH", "length_ang": 1.621, "bond_order": 0.78, "charge": -0.91, "hydrogen_bonds_accepted": 0, "angle_from_the_leaving_atom": 114}, {"atoms": "Si6–O8", "group": "OH", "length_ang": 1.618, "bond_order": 0.78, "charge": -0.91, "hydrogen_bonds_accepted": 0, "angle_from_the_leaving_atom": 109}, {"atoms": "Si6–F9", "group": "F", "length_ang": 1.608, "bond_order": 0.63, "charge": -0.58, "hydrogen_bonds_accepted": 0, "angle_from_the_leaving_atom": 106}], "highest_filled_eV": -11.588, "lowest_empty_eV": 0.46, "imaginary_modes_counted_as_real_per_cm": ["20i"]}, "etchant_with_its_waters": {"molecules": "F⁻ + 3 H₂O", "highest_filled_eV": -11.043, "imaginary_modes_counted_as_real_per_cm": ["44i"]}}, "mechanism": "associative: the centre takes a new group, and the bond breaks afterwards", "lowest_path_found": [{"point": "the reactants' complex", "molecules": "Si₂H₅O₆F + F⁻ + 3 H₂O", "free_energy_at_25_C_kJ_per_mol": {"ωB97M-V": -7.0, "PBE0-D3(BJ)": -16.9, "r²SCAN-D4": -20.8, "LC-ωPBE-D3(BJ)": -3.9, "CCSD(T)": -2.9, "ωB97M-V in C-PCM": -16.6}, "energy_without_thermal_terms_by_ωB97M-V_kJ_per_mol": -91.3, "centre": "Si6", "centre's_charge": 2.0, "centre's_neighbours": [{"atoms": "Si6–O5", "group": "O(Si), which leaves", "length_ang": 1.619, "bond_order": 0.72, "charge": -1.03, "hydrogen_bonds_accepted": 0}, {"atoms": "Si6–O7", "group": "OH", "length_ang": 1.612, "bond_order": 0.81, "charge": -0.96, "hydrogen_bonds_accepted": 0, "angle_from_the_leaving_atom": 111}, {"atoms": "Si6–O8", "group": "OH", "length_ang": 1.62, "bond_order": 0.79, "charge": -0.95, "hydrogen_bonds_accepted": 0, "angle_from_the_leaving_atom": 113}, {"atoms": "Si6–F9", "group": "F", "length_ang": 1.612, "bond_order": 0.61, "charge": -0.59, "hydrogen_bonds_accepted": 0, "angle_from_the_leaving_atom": 106}]}, {"point": "saddle 1", "what": "Between the two ends of its descents, Si6–F10 forms.", "unstable_mode_per_cm": "168i", "that_mode_mostly_changes": ["Si6–F10"], "free_energy_at_25_C_kJ_per_mol": {"ωB97M-V": 8.4, "PBE0-D3(BJ)": 13.1, "r²SCAN-D4": 1.9, "LC-ωPBE-D3(BJ)": 18.3, "CCSD(T)": 14.7, "ωB97M-V in C-PCM": 6.2}, "energy_without_thermal_terms_by_ωB97M-V_kJ_per_mol": -77.8, "centre": "Si6", "centre's_charge": 1.96, "centre's_neighbours": [{"atoms": "Si6–O5", "group": "O(Si), which leaves", "length_ang": 1.631, "bond_order": 0.7, "charge": -1.03, "hydrogen_bonds_accepted": 0}, {"atoms": "Si6–O7", "group": "OH", "length_ang": 1.648, "bond_order": 0.74, "charge": -0.91, "hydrogen_bonds_accepted": 0, "angle_from_the_leaving_atom": 118}, {"atoms": "Si6–O8", "group": "OH", "length_ang": 1.637, "bond_order": 0.77, "charge": -0.92, "hydrogen_bonds_accepted": 0, "angle_from_the_leaving_atom": 117}, {"atoms": "Si6–F9", "group": "F", "length_ang": 1.653, "bond_order": 0.55, "charge": -0.63, "hydrogen_bonds_accepted": 0, "angle_from_the_leaving_atom": 98}, {"atoms": "Si6–F10", "group": "F", "length_ang": 2.166, "bond_order": 0.22, "charge": -0.63, "hydrogen_bonds_accepted": 3, "angle_from_the_leaving_atom": 85}]}, {"point": "intermediate 1", "what": "an adduct", "molecules": "Si₂H₅O₆F₂⁻ + 3 H₂O", "free_energy_at_25_C_kJ_per_mol": {"ωB97M-V": -13.2, "PBE0-D3(BJ)": -9.3, "r²SCAN-D4": -17.8, "LC-ωPBE-D3(BJ)": -4.2, "CCSD(T)": -9.4, "ωB97M-V in C-PCM": -16.9}, "energy_without_thermal_terms_by_ωB97M-V_kJ_per_mol": -103.1, "centre": "Si6", "centre's_charge": 1.95, "centre's_neighbours": [{"atoms": "Si6–O5", "group": "O(Si), which leaves", "length_ang": 1.65, "bond_order": 0.67, "charge": -1.03, "hydrogen_bonds_accepted": 0}, {"atoms": "Si6–O7", "group": "OH", "length_ang": 1.682, "bond_order": 0.68, "charge": -0.89, "hydrogen_bonds_accepted": 1, "angle_from_the_leaving_atom": 118}, {"atoms": "Si6–O8", "group": "OH", "length_ang": 1.666, "bond_order": 0.72, "charge": -0.92, "hydrogen_bonds_accepted": 0, "angle_from_the_leaving_atom": 118}, {"atoms": "Si6–F9", "group": "F", "length_ang": 1.764, "bond_order": 0.45, "charge": -0.63, "hydrogen_bonds_accepted": 1, "angle_from_the_leaving_atom": 91}, {"atoms": "Si6–F10", "group": "F", "length_ang": 1.722, "bond_order": 0.47, "charge": -0.63, "hydrogen_bonds_accepted": 1, "angle_from_the_leaving_atom": 92}], "imaginary_modes_counted_as_real_per_cm": ["27i"]}, {"point": "saddle 2", "what": "Between the two ends of its descents, Si6–O5 breaks.", "unstable_mode_per_cm": "73i", "that_mode_mostly_changes": ["O5–Si6"], "free_energy_at_25_C_kJ_per_mol": {"ωB97M-V": 52.2, "PBE0-D3(BJ)": 51.1, "r²SCAN-D4": 40.2, "LC-ωPBE-D3(BJ)": 62.9, "CCSD(T)": 56.1, "ωB97M-V in C-PCM": 43.7}, "energy_without_thermal_terms_by_ωB97M-V_kJ_per_mol": -31.7, "centre": "Si6", "centre's_charge": 2.01, "centre's_neighbours": [{"atoms": "Si6–O5", "group": "O(Si), which leaves", "length_ang": 2.574, "bond_order": 0.13, "charge": -1.05, "hydrogen_bonds_accepted": 2}, {"atoms": "Si6–O7", "group": "OH", "length_ang": 1.615, "bond_order": 0.8, "charge": -0.93, "hydrogen_bonds_accepted": 0, "angle_from_the_leaving_atom": 81}, {"atoms": "Si6–O8", "group": "OH", "length_ang": 1.615, "bond_order": 0.8, "charge": -0.93, "hydrogen_bonds_accepted": 0, "angle_from_the_leaving_atom": 83}, {"atoms": "Si6–F9", "group": "F", "length_ang": 1.628, "bond_order": 0.58, "charge": -0.61, "hydrogen_bonds_accepted": 0, "angle_from_the_leaving_atom": 175}, {"atoms": "Si6–F10", "group": "F", "length_ang": 1.61, "bond_order": 0.62, "charge": -0.58, "hydrogen_bonds_accepted": 0, "angle_from_the_leaving_atom": 77}], "other_imaginary_modes_counted_as_real_per_cm": ["18i"]}, {"point": "the products' complex", "molecules": "SiH₃O₃F₂⁻ + SiH₄O₄ + 2 H₂O", "free_energy_at_25_C_kJ_per_mol": {"ωB97M-V": -1.6, "PBE0-D3(BJ)": 1.0, "r²SCAN-D4": -7.5, "LC-ωPBE-D3(BJ)": 8.6, "CCSD(T)": 1.1, "ωB97M-V in C-PCM": -6.1}, "energy_without_thermal_terms_by_ωB97M-V_kJ_per_mol": -94.9, "centre": "Si6", "centre's_charge": 1.95, "centre's_neighbours": [{"atoms": "Si6–O5", "group": "OH(Si), which leaves", "length_ang": 4.419, "bond_order": 0, "charge": -0.95, "hydrogen_bonds_accepted": 0}, {"atoms": "Si6–O7", "group": "OH", "length_ang": 1.671, "bond_order": 0.71, "charge": -0.93, "hydrogen_bonds_accepted": 0}, {"atoms": "Si6–O8", "group": "OH", "length_ang": 1.682, "bond_order": 0.67, "charge": -0.89, "hydrogen_bonds_accepted": 1}, {"atoms": "Si6–F9", "group": "F", "length_ang": 1.713, "bond_order": 0.47, "charge": -0.62, "hydrogen_bonds_accepted": 1}, {"atoms": "Si6–F10", "group": "F", "length_ang": 1.732, "bond_order": 0.48, "charge": -0.66, "hydrogen_bonds_accepted": 0}, {"atoms": "Si6–O12", "group": "OH", "length_ang": 1.683, "bond_order": 0.67, "charge": -0.88, "hydrogen_bonds_accepted": 1}]}], "barrier": {"at_25_C_kJ_per_mol": {"ωB97M-V": 65.4, "PBE0-D3(BJ)": 67.9, "r²SCAN-D4": 61.0, "LC-ωPBE-D3(BJ)": 67.1, "CCSD(T)": 65.5, "ωB97M-V in C-PCM": 60.6}, "range_over_the_methods_kJ_per_mol": 7.3, "that_range_as_percent_of_ωB97M-V's_barrier": 11, "by_ωB97M-V_it_runs": "from intermediate 1 to saddle 2", "its_parts_by_ωB97M-V_kJ_per_mol": {"energy_in_a_vacuum": 47.2, "the_continuum": 24.2, "zero_point_energy": -6.1, "thermal_enthalpy": -1.2, "minus_T_times_entropy": 1.2}, "the_same_rise_by_the_structures'_B3LYP-D4_kJ_per_mol": 57.5}, "rates": [{"celsius": 25, "barrier_by_ωB97M-V_kJ_per_mol": 65.4, "log10_of_the_rate_per_second_with_1_mol_per_L_of_etchant": {"ωB97M-V": 1.3, "PBE0-D3(BJ)": 0.9, "r²SCAN-D4": 2.1, "LC-ωPBE-D3(BJ)": 1.0, "CCSD(T)": 1.3, "ωB97M-V in C-PCM": 2.2}, "log10_of_the_dilute_rate_constant_from_the_separate_reactants_by_ωB97M-V_L_per_mol_s": 3.7}, {"celsius": 80, "barrier_by_ωB97M-V_kJ_per_mol": 65.7, "log10_of_the_rate_per_second_with_1_mol_per_L_of_etchant": {"ωB97M-V": 3.1, "PBE0-D3(BJ)": 2.8, "r²SCAN-D4": 3.9, "LC-ωPBE-D3(BJ)": 1.6, "CCSD(T)": 2.6, "ωB97M-V in C-PCM": 3.9}}], "net_reaction": {"about": "That bond's reaction with the neutral reagent, between separate molecules in the continuum with no explicit water, each at 1 mol/L but for water, which is pure. Against eight measured equilibria, ωB97M-V's net reactions are 28 kJ/mol (109%) too favourable for the four in which HF replaces a borate's OH, and 6 (47%) off on average for the rest. Against the NBS tables (Wagman et al., J. Phys. Chem. Ref. Data 11, Suppl. 2, 1982), ωB97M-V in SMD hydrates a lone HF 14 kJ/mol (43%) too weakly, and a water 4 kJ/mol (16%) too strongly, which by itself makes the side with HF too high.", "smiles": "F + O[Si](O)(O)O[Si](O)(O)F >> O[Si](O)(F)F + O[Si](O)(O)O", "free_energy_at_25_C_kJ_per_mol": {"ωB97M-V": -26.9, "PBE0-D3(BJ)": -25.4, "r²SCAN-D4": -29.9, "LC-ωPBE-D3(BJ)": -23.7, "CCSD(T)": -26.3, "ωB97M-V in C-PCM": -23.3}, "energy_without_thermal_terms_by_ωB97M-V_kJ_per_mol": -18.4}, "other_saddles_or_held_points": {"about": "These are the structures' own B3LYP-D4 energies, with no thermal terms, above the reactants' complex. None is on the paths above.", "list": [{"between": ["the products' complex", "an adduct"], "is_a_saddle": true, "energy_kJ_per_mol": 93.6, "changing_bonds_ang": ["O–H 1.46", "O–Si 2.27", "O–H 1.05"]}, {"between": ["intermediate 1", "an adduct"], "is_a_saddle": true, "energy_kJ_per_mol": 99.5, "changing_bonds_ang": ["O–H 1.57", "O–H 1.25", "O–H 1.17", "O–H 1.03", "O–H 1.53", "O–H 1.02"]}]}, "starts_in_the_search": 9441, "series": ["Si–OSi(OH)₃, with OH or F on the centre, in which what changes is the number of F groups on the centre", "M(OH)₂F–OM(OH)₃, in which what changes is the element M", "Si(OH)₂F–OSi(OH)₃ with each etchant"], "structures_ang": {"the separate cluster": ["O -1.373 -2.008 1.056", "Si -1.193 -0.834 -0.059", "O -0.459 -1.336 -1.431", "O -2.723 -0.322 -0.278", "O -0.245 0.373 0.488", "Si 1.176 1.127 0.499", "O 1.483 1.993 -0.837", "O 2.341 0.025 0.709", "F 1.125 2.130 1.755", "H -0.593 -2.498 1.358", "H -0.848 -2.066 -1.935", "H -2.898 0.391 -0.910", "H 0.929 2.752 -1.075", "H 3.277 0.275 0.660"], "the reactants' complex": ["O -0.108 -1.746 -0.952", "Si -0.679 -0.513 -1.851", "O -0.430 -0.874 -3.427", "O -2.283 -0.281 -1.744", "O 0.082 0.872 -1.426", "Si 1.259 1.666 -0.649", "O 0.738 2.269 0.753", "O 2.631 0.811 -0.546", "F 1.646 2.921 -1.585", "F -1.027 0.991 1.986", "O 2.746 -0.960 1.437", "O 0.054 -1.306 1.690", "O -3.128 0.913 0.480", "H -0.068 -1.634 0.036", "H 0.444 -1.196 -3.693", "H -2.634 0.157 -0.917", "H 0.009 1.778 1.264", "H 2.715 0.131 0.183", "H 3.128 -1.804 1.151", "H 1.789 -1.153 1.603", "H -0.338 -1.951 2.297", "H -0.402 -0.427 1.870", "H -2.342 0.942 1.098", "H -3.802 0.395 0.945"], "saddle 1": ["O 1.206 2.183 -1.135", "Si 1.145 1.932 0.478", "O 2.393 1.054 1.051", "O 1.324 3.368 1.248", "O -0.285 1.242 0.826", "Si -1.146 0.011 1.461", "O -0.357 -1.090 2.400", "O -2.566 -0.353 0.731", "F -1.820 0.830 2.727", "F -0.262 -1.164 -0.129", "O -2.336 -2.454 -1.154", "O 2.355 -1.467 0.087", "O -0.130 0.213 -2.409", "H 0.717 1.521 -1.693", "H 2.475 0.123 0.712", "H 0.712 4.085 1.028", "H 0.137 -1.756 1.901", "H -2.572 -1.012 0.007", "H -2.444 -2.220 -2.089", "H -1.419 -2.181 -0.929", "H 2.763 -1.545 -0.788", "H 1.380 -1.459 -0.077", "H -0.240 -0.339 -1.598", "H -1.029 0.481 -2.655"], "intermediate 1": ["O 0.184 -2.601 1.411", "Si -0.232 -1.026 1.296", "O 0.969 -0.134 1.970", "O -1.643 -0.874 2.115", "O -0.455 -0.587 -0.247", "Si -0.052 0.356 -1.540", "O 1.047 1.607 -1.308", "O -0.780 0.034 -3.004", "F 1.283 -0.716 -1.964", "F -1.313 1.477 -1.196", "O 1.891 -3.038 -0.670", "O -2.736 1.437 1.141", "O 0.920 2.506 1.296", "H 0.827 -2.892 0.716", "H 0.950 0.844 1.812", "H -2.135 -0.047 1.882", "H 1.968 1.342 -1.453", "H -0.298 -0.611 -3.540", "H 1.680 -2.236 -1.198", "H 1.639 -3.784 -1.236", "H -2.471 2.224 1.641", "H -2.240 1.496 0.296", "H 0.047 2.898 1.454", "H 0.949 2.326 0.327"], "saddle 2": ["O 1.571 1.985 -0.975", "Si 1.528 0.517 -0.184", "O 2.118 -0.591 -1.238", "O 2.616 0.537 1.067", "O 0.022 0.325 0.281", "Si -2.012 1.032 -1.130", "O -2.702 1.028 0.330", "O -1.031 2.219 -1.614", "F -3.321 1.346 -2.046", "F -1.651 -0.421 -1.721", "O -1.047 1.131 2.477", "O -0.746 -2.160 0.768", "O 1.384 -3.136 -0.622", "H 2.318 2.212 -1.548", "H 1.923 -1.543 -1.037", "H 2.383 1.072 1.841", "H -2.160 1.048 1.160", "H -0.068 2.214 -1.390", "H -0.470 0.792 1.721", "H -1.150 0.378 3.079", "H -0.500 -1.205 0.577", "H -1.575 -2.309 0.291", "H 1.985 -3.574 -0.001", "H 0.583 -2.896 -0.086"], "the products' complex": ["O -1.204 1.521 3.676", "Si -0.991 0.855 2.191", "O -2.408 0.145 1.770", "O 0.205 -0.233 2.398", "O -0.568 2.017 1.122", "Si 1.871 -0.906 -1.121", "O 2.360 -2.417 -1.640", "O 1.118 0.151 -2.192", "F 0.338 -1.565 -0.732", "F 3.418 -0.221 -1.494", "O -1.140 1.518 -1.450", "O 2.044 -0.466 0.494", "O -2.289 -0.958 -0.711", "H -1.949 2.128 3.797", "H -2.446 -0.298 0.886", "H 0.885 -0.328 1.678", "H 3.272 -2.437 -1.963", "H -0.781 1.871 0.158", "H -0.319 1.062 -1.759", "H -1.775 0.782 -1.348", "H 1.737 0.739 -2.649", "H 2.863 0.011 0.692", "H -2.872 -1.664 -1.028", "H -1.372 -1.305 -0.776"]}, "run_times": ["search by a learned potential (OrbMol-v2) plus a model of solvation (24 atoms): 692 s on 32 vCPUs (Intel Xeon).", "convergence of saddles, with the descents to their ends, by B3LYP-D4 in C-PCM water, in PySCF, 4 runs (24 atoms): 673 to 870 s each on 8 vCPUs (AMD EPYC, Intel Xeon).", "relaxation of the lowest candidates by B3LYP-D4 in C-PCM water, in PySCF, 4 runs (14 to 24 atoms): 283 to 429 s each on 8 vCPUs (AMD EPYC).", "vibrations by B3LYP-D4 in C-PCM water, in PySCF, 6 runs (14 to 24 atoms): 184 to 883 s each on 16 vCPUs (AMD EPYC, Intel Xeon).", "search by a learned potential (OrbMol-v2) plus a model of solvation, 2 runs (10 to 14 atoms): 110 to 170 s each on 16 vCPUs (Intel Xeon).", "relaxation of the lowest candidates by B3LYP-D4 in C-PCM water, in PySCF, 4 runs (2 to 10 atoms): 12 to 149 s each on 4 vCPUs (AMD EPYC, Intel Xeon).", "vibrations by B3LYP-D4 in C-PCM water, in PySCF, 4 runs (2 to 10 atoms): 7 to 75 s each on 4 vCPUs (AMD EPYC, Intel Xeon).", "search by a learned potential (OrbMol-v2) plus a model of solvation, 3 runs (2 to 9 atoms): 11 to 208 s each on 4 vCPUs (AMD EPYC).", "def2-TZVPD single points in PySCF, in four functionals in SMD water, and in ωB97M-V also in C-PCM and a vacuum, 10 runs (2 to 24 atoms): 11 to 1,040 s each on 4 vCPUs (AMD EPYC, Intel Xeon)."]}